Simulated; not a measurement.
{"formula": "MnTi2SbO8", "space_group": "Cmmm", "property": "electric field gradients and quadrupole couplings", "method": {"name": "r²SCAN+U (U = 1.7 eV on Mn and 1.4 eV on Ti)", "program": "dft", "known_error": "In our tests on 74 crystals, none a known magnet or with a U, 83 quadrupole couplings lay typically 10% from the measured ones, but small ones can be far off, and in four salts with nearly degenerate d orbitals Fe's Mössbauer splittings were mostly 1.6 to 3 times too large."}, "notes": ["The gradients are for atoms at rest. Vzz is the tensor's principal value of largest size. A coupling is the size of eQVzz/h, for the isotope's tabulated quadrupole moment Q (Stone, IAEA, INDC(NDS)-0833, 2021). A site's number counts its element's sites in the structure's order.", "Spin–orbit coupling is left out, which can move the gradients at and beside Sb. In our tests it moved some heavy elements' by next to nothing, and Bi's in Bi₂Se₃ by over half.", "The gradients are those of the magnetic state, whose order, uneven filling of the orbitals or slight distortion can give a site a gradient or an asymmetry that the structure's symmetry forbids. Where it makes a site's atoms differ, the largest is given. An NQR line leaves out the hyperfine field of that order, which would split it.", "The remaining notes are on the crystal's structure and ground state.", "In our tests on oxides, the gap in r²SCAN with a U missed measured ones by 0.5 eV on average, and was about as often too wide as too narrow.", "r²SCAN+U can choose the wrong magnetic order, or give one to a crystal that really has none."], "caution": "Some of these results are doubtful; see the notes after them.", "structure": {"cell": {"a": 6.547, "b": 6.652, "c": 5.97}, "sites": [["Mn", "2a", 0, 0, 0], ["Ti", "4l", 0, 0.5, 0.2388], ["Sb", "2d", 0, 0, 0.5], ["O", "4i", 0, 0.3161, 0], ["O", "4j", 0, 0.3038, 0.5], ["O", "8o", 0.1946, 0, 0.2475]], "relaxed_in": "r²SCAN+U (U = 1.7 eV on Mn and 1.4 eV on Ti)", "starting_structure": "a calculated one from the Alexandria database"}, "values": {"sites": {"Mn": {"Vzz_1e21_V_per_m2": -8.18, "asymmetry": 0.52, "isotope": "55Mn", "quadrupole_coupling_size_MHz": 65.3, "highest_NQR_line_MHz": 18.7}, "Ti": {"Vzz_1e21_V_per_m2": -3.02, "asymmetry": 0.76, "isotope": "49Ti", "quadrupole_coupling_size_MHz": 18.0, "highest_NQR_line_MHz": 3.62}, "Sb": {"Vzz_1e21_V_per_m2": -6.32, "asymmetry": 0.34, "Vzz_axis": "along c", "isotope": "121Sb", "quadrupole_coupling_size_MHz": 83.0, "highest_NQR_line_MHz": 24.4}, "O1": {"Vzz_1e21_V_per_m2": -2.39, "asymmetry": 0.84, "isotope": "17O", "quadrupole_coupling_size_MHz": 1.48, "highest_NQR_line_MHz": 0.401}, "O2": {"Vzz_1e21_V_per_m2": 8.2, "asymmetry": 0.47, "isotope": "17O", "quadrupole_coupling_size_MHz": 5.07, "highest_NQR_line_MHz": 1.46}, "O3": {"Vzz_1e21_V_per_m2": -9.29, "asymmetry": 0.54, "isotope": "17O", "quadrupole_coupling_size_MHz": 5.75, "highest_NQR_line_MHz": 1.64}}}, "ground_state": {"method": "r²SCAN+U", "program": "dft", "energy_above_hull_meV_per_atom": 7, "magnetic_order": "antiferromagnetic"}, "notes_on_the_results": {"notes": ["By Löwdin's projections, Sb's p orbital along the axis of Vzz holds 0.59 electrons, and the two across it 0.58 each on average. These counts move charge from anions to cations, so they compare only between sites with like neighbours, and to about 0.03 electron. In our tests an imbalance of under 0.2 electron followed the gradient poorly.", "Where the asymmetry is near 1, Vzz's sign and axis say little.", "The remaining notes are on the crystal's structure and ground state.", "The electrons with a U may settle in several states, and this is the lowest that a search found in this cell."]}, "run_times": {"this_property": ["r²SCAN+U single point with electric field gradients (24 atoms, 144 k-points, spin-polarised): 18 s on 16 vCPUs (AMD EPYC).", "r²SCAN+U single point (24 atoms, 144 k-points, spin-polarised): 27 s on 16 vCPUs (AMD EPYC).", "Together these used 12 vCPU-minutes."]}}